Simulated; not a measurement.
{"formula": "Tl2CuHgBr5", "space_group": "Cmc2_1", "property": "Bader charges", "method": {"name": "r²SCAN+rVV10, with Bader's analysis of the density", "program": "our DFT code", "known_error": "In our tests on over 100 crystals, our DFT code's and VASP's mean charges of an element differed by 0.01 e in the median, and by about 0.3 e at most, in perchlorates, where our DFT code's match a calculation with all the electrons."}, "notes": ["Sites are numbered by element in the order of the structure's list, and are given only where an element's atoms differ by 0.05 e or more.", "A Bader charge is not an oxidation state: in a salt it's usually smaller, and in an alloy it also counts how the atoms share the space.", "Our own script averages the atoms' charges, and gives any maximum of the density on a bond between two like atoms of a non-metal or metalloid to those atoms.", "The values leave out spin–orbit coupling.", "The remaining notes are on the crystal's structure and ground state.", "r²SCAN binds monovalent Cu in halides too weakly against divalent Cu and the metal, by 0.3 to 0.5 eV for each Cu atom in our tests against measurement. So it makes the real CuCl, CuBr and CuI unstable, and halides with less Cu too stable.", "r²SCAN+rVV10 puts Cu's and Ag's filled d levels too high, so such a compound's gap is typically 1 to 2 eV too narrow, and can close."], "structure": {"cell": {"a": 4.209, "b": 18.521, "c": 13.49}, "sites": [["Tl", "4a", 0, 0.1166, 0], ["Tl", "4a", 0, 0.1275, 0.3708], ["Cu", "4a", 0, 0.4476, 0.2839], ["Hg", "4a", 0, 0.2036, 0.674], ["Br", "4a", 0, 0.0512, 0.6885], ["Br", "4a", 0, 0.297, 0.034], ["Br", "4a", 0, 0.3102, 0.3231], ["Br", "4a", 0, 0.3511, 0.6843], ["Br", "4a", 0, 0.4928, 0.9392]], "relaxed_in": "r²SCAN+rVV10", "starting_structure": "a calculated one from the Alexandria database"}, "values": {"mean_charges_e": {"Tl": 0.69, "Cu": 0.54, "Hg": 0.75, "Br": -0.53}, "charges_of_unlike_sites_e": {"Br1": -0.5, "Br2": -0.5, "Br3": -0.53, "Br4": -0.54, "Br5": -0.59}, "mean_basin_volumes_Å3": {"Tl": 29.9, "Cu": 15.4, "Hg": 21.5, "Br": 33.2}}, "ground_state": {"method": "r²SCAN+rVV10", "program": "our DFT code", "energy_above_hull_meV_per_atom": 21, "magnetic_order": "none"}, "run_times": {"this_property": ["Our DFT code, r²SCAN+rVV10 single point with Bader charges (18 atoms, 80 k-points): 46 s on 16 vCPUs (Intel Xeon)."]}}